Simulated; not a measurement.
{"formula": "WCo2", "space_group": "P6_3/mmc", "property": "magnetocrystalline anisotropy and orbital moments", "method": {"name": "r²SCAN with spin–orbit coupling, in the projected form, by second variation, summed by tetrahedra, without the spins' canting", "program": "dft", "known_error": "On 20 ferromagnetic metals in our tests, given their measured structures and orders, it had the measured easy direction for 16 and the anisotropy constant within a factor of two for 10, but another order can reverse its sign. r²SCAN has no unique form for spins that can tilt. On 60 random magnets with small cells, in the DFT code but with smearing, older PAW data and coarser k-meshes, the spin–orbit part in its multicollinear form, which we trust less, differed from the projected form's by a median of 21%, and had the other sign for 6."}, "notes": ["With so heavy an element, second variation can be a third off a self-consistent result.", "The anisotropy is for 0 K, and includes the dipolar energy. We haven't tested the orbital moments against measurements.", "An element's sites are numbered as they come in the structure.", "The remaining notes are on the crystal's structure and ground state.", "r²SCAN puts the magnetic metals Cr, Fe and Co too low in energy beside many of their compounds, so one that has been made can seem unstable, most of all where that element is among its competing phases.", "r²SCAN can give a metal moments that are too large, or that the real one lacks, and can choose the wrong order."], "structure": {"cell": {"a": 4.69, "c": 7.662}, "sites": [["W", "4f", "1/3", "2/3", 0.062], ["Co", "2a", 0, 0, 0], ["Co", "6h", 0.8295, 0.659, 0.25]], "relaxed_in": "r²SCAN", "starting_structure": "a calculated one from the Open Quantum Materials Database"}, "values": {"anisotropy_constant_MJ_per_m3": -5.89, "anisotropy_energy_meV_per_magnetic_atom": -0.67, "easy_plane_at_right_angles_to": "c", "direction_is_clear_of_the_k_point_error": true, "field_that_turns_it_out_of_the_plane_T": 13, "spin_magnetisation_T": 1.11, "orbital_moments_μB": {"spins along c": {"W": -0.02, "Co1": 0.102, "Co2": 0.094}, "spins along a": {"W": -0.028, "Co1": 0.076, "Co2": 0.115}}}, "ground_state": {"method": "r²SCAN", "program": "dft", "energy_above_hull_meV_per_atom": 79, "magnetic_order": "ferromagnetic"}, "notes_on_the_results": {"notes": ["Spin–orbit coupling is added to the collinear state by second variation. In r²SCAN the spin moments within atomic spheres are W 0.14, Co1 1.74, Co2 1.77 μB.", "The spins lie in the plane at right angles to c. Along c they cost 0.67 meV per magnetic atom more, so K = −5.89 MJ/m³, to within about 0.20 from the k-points and how they are summed.", "In meV per magnetic atom, the energy along a less that along c is made of −0.65 from spin–orbit coupling in second variation with smearing, −0.02 from removing the smearing and +0.00 from the dipolar fields between the atoms (without a sample's shape). Half the change in each element's spin–orbit energy is W −0.57, Co −0.09. That splits what two elements cause together equally between them, and would add up to the first part if second order were exact.", "Orbital moments are means over a site's atoms, projected on orthogonalised (Löwdin) atomic orbitals, in second variation, and positive where parallel to the atom's spin.", "As a magnet it has no easy axis, and so no magnetic hardness.", "The dipolar part is summed over the spin density of the run without spin–orbit coupling. It leaves out each atom's field on itself, taking an atom to be all the points that lie nearest to it.", "In its projected form, r²SCAN sees the spin density only along the direction that is being tested, so a tilt of the spins away from that direction has no exchange field. Symmetry lets the spins cant when they lie along some of these directions. The projected form leaves out the energy of that canting, which can exceed the whole anisotropy, and reverse its sign.", "The finest k-mesh has 2,560 points. The directions' energies are summed on it by tetrahedra, which have no smearing but converge more slowly with the k-mesh. The density, the spin and orbital moments and the elements' shares have a Gaussian smearing of 0.1 eV. The PAW data and the cutoff, of 561 eV, are the defaults of the DFT code."]}, "run_times": {"this_property": ["r²SCAN single point (12 atoms, 320 k-points, spin-polarised): 32 s on 4 vCPUs (Intel Xeon).", "NumPy and SciPy, dipolar sum over the spin density: 8 s on 4 vCPUs (Intel Xeon).", "r²SCAN single point with force-theorem magnetic anisotropy, continued from the converged state (12 atoms, 320 k-points, 2,560-point k-mesh for the non-self-consistent bands, spin-polarised): 3.9 min on 4 vCPUs (Intel Xeon).", "Together these used 18 vCPU-minutes."]}}